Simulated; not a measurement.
{"formula": "CaMnO2", "space_group": "P4/mmm", "property": "band gap", "method": {"name": "HSE06, without phonons or spin–orbit coupling", "program": "dft", "known_error": "In our tests on eight chalcogenides of divalent manganese, HSE06 missed the measured gap by 0.3 eV on average, and was about 1 eV too narrow in the one oxide."}, "notes": ["Whether the gap is direct is judged in the zone of the magnetic cell, which is twice as large as the crystal's primitive cell and folds its bands.", "Excitations within a partly filled d shell can absorb light far below this gap.", "The remaining notes are on the crystal's structure and ground state.", "r²SCAN+U can choose the wrong magnetic order, or give one to a crystal that really has none."], "structure": {"cell": {"a": 3.274, "c": 4.606}, "sites": [["Ca", "1a", 0, 0, 0], ["Mn", "1d", 0.5, 0.5, 0.5], ["O", "1b", 0, 0, 0.5], ["O", "1c", 0.5, 0.5, 0]], "relaxed_in": "r²SCAN+U (U = 1.7 eV on Mn)", "starting_structure": "a calculated one from the Materials Project"}, "values": {"band_gap_eV": 3.72, "gap_type": "indirect", "least_direct_gap_eV": 3.95, "sizes_of_the_largest_moments_within_atomic_spheres_μB": {"Mn": 4.34}}, "ground_state": {"method": "r²SCAN+U", "program": "dft", "energy_above_hull_meV_per_atom": 42, "band_gap_eV": 2.93, "magnetic_order": "antiferromagnetic"}, "notes_on_the_results": {"notes": ["The remaining notes are on the crystal's structure and ground state.", "Another structure of this formula, one from the Materials Project in space group Pmmn, lies 23 meV per atom below the crystal."]}, "run_times": {"this_property": ["HSE06 single point with band energies (8 atoms, 105 k-points, bands at 6 k-points, spin-polarised): 20 s on 16 vCPUs (Intel Xeon)."]}}